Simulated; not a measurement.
{"formula": "GaSeF", "space_group": "Pnnm", "property": "dielectric response", "method": {"name": "r²SCAN perturbation theory for the field, and r²SCAN+rVV10 finite displacements for the vibrations, at 0 K", "program": "dft", "known_error": "In our tests against measurements, in r²SCAN, electronic permittivities of main-group and closed-shell compounds were typically 4% too high (65 crystals), and static ones under 20 were 4% off (85, mostly measured at room temperature)."}, "notes": ["The indices and the reflectance, at normal incidence, hold well below the gap and above the vibrations, and the polarisability is by Clausius and Mossotti's relation. A single permittivity is a mean over directions, and the single index and the reflectance follow from the mean electronic permittivity. The principal indices are listed lowest first, and the birefringence is their spread.", "Tensors have x along a and y in the plane of a and b, and a Born tensor is that of the atom at its site's listed position, with a row for each direction of the field.", "The listed frequencies are harmonic, at Γ and transverse, with each degenerate set given once. Stability away from Γ wasn't calculated.", "The remaining notes are on the crystal's structure and ground state.", "The gap in r²SCAN+rVV10 is typically 20 to 30% too narrow, by our tests."], "values": {"static_permittivity": 9.56, "electronic_permittivity": 4.6, "ionic_permittivity": 4.96, "refractive_index": 2.15, "principal_refractive_indices": [1.913, 2.124, 2.376], "birefringence": 0.463, "reflectance_below_the_gap": 0.133, "electronic_polarisability_Å3_per_formula_unit": 7.48, "static_permittivity_tensor": [[8.6, 0, 0], [0, 7.89, 0], [0, 0, 12.2]], "electronic_permittivity_tensor": [[4.51, 0, 0], [0, 3.66, 0], [0, 0, 5.65]], "born_charges_e": [{"site": "Ga", "mean": 2.55, "tensor": [[2.69, -0.73, 0], [0.11, 1.94, 0], [0, 0, 3.03]]}, {"site": "Se", "mean": -1.14, "tensor": [[-1.18, 0.29, 0], [0.32, -0.29, 0], [0, 0, -1.96]]}, {"site": "F", "mean": -1.41, "tensor": [[-1.51, -0.23, 0], [-0.38, -1.65, 0], [0, 0, -1.07]]}], "infrared_active_frequencies_cm-1": [94, 97, 131, 143, 146, 186, 227, 237, 245, 270, 601, 622], "permittivity_that_each_adds": [0.6, 0.06, 1.39, 0.63, 0.86, 0.02, 0.01, 0.8, 0.35, 0.08, 0.1, 0.08], "other_optical_frequencies_cm-1": [38, 38, 62, 78, 81, 83, 114, 120, 129, 131, 190, 206, 214, 234, 236, 237, 239, 247, 285, 604, 609], "highest_polar_longitudinal_frequency_cm-1": 640}, "structure": {"cell": {"a": 5.15, "b": 11.728, "c": 3.801}, "sites": [["Ga", "4g", 0.0412, 0.1736, 0], ["Se", "4g", 0.1777, 0.6422, 0], ["F", "4g", 0.2138, 0.9288, 0]], "relaxed_in": "r²SCAN+rVV10", "starting_structure": "a calculated one from the Alexandria database"}, "ground_state": {"method": "r²SCAN+rVV10", "program": "dft", "energy_above_hull_meV_per_atom": 99, "magnetic_order": "none"}, "notes_on_the_results": {"notes": ["Light that passes straight through the layers has indices of 2.124 and 2.376, which differ by 0.252.", "For a field straight across the layers the static permittivity is 7.89. Of the 4.96 that the ions add to the mean permittivity, 1.39 comes from the vibration at 131 cm⁻¹ (kinetic energy 88% F), 0.86 from that at 146 cm⁻¹ (87% F) and 0.80 from that at 237 cm⁻¹ (50% Ga and 49% Se). The lowest vibration that adds 0.1 or more is at 94 cm⁻¹ (58% F, 23% Ga and 19% Se), and adds 0.60. The polar vibrations' mean frequency, weighted by what each adds and taken over inverse squares, is 142 cm⁻¹.", "The lowest optical vibration's kinetic energy is 51% Se and 43% Ga, and the highest one's 80% F and 20% Ga.", "The structure's symmetry forbids piezoelectricity."]}, "run_times": {"this_property": ["r²SCAN+rVV10 finite-difference Γ-point phonons with their ground state (12 atoms, 40 k-points): 53 s on 16 vCPUs (Intel Xeon).", "r²SCAN DFPT permittivity and Born charges with their ground state (12 atoms, 40 k-points, further k-points of its own for the field's response): 35 s on 16 vCPUs (Intel Xeon).", "Together these used 23 vCPU-minutes."]}}